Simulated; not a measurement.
{"series": "CH2C(O)CHC(C)O* → CH2C(O)CHCO* + C*, on the clean faces of conductors", "what_changes": "the face", "about": "These values are gathered from the members' own records, and the series may have further members that aren't given here. A pair of members is compared in the methods that have both. The methods disagree on it if two put it in opposite orders, each by more than any stated margin, and it's otherwise too close to tell if one is within that margin. Signs are counted likewise. A percentage is null where the mean size is within the margin. Agreement between methods doesn't show that they're right.", "quantities": [{"quantity": "the reaction's energy, in eV", "methods_and_checks": ["Plane-wave PAW DFT. rev-vdW-DF2 made the structures and vibrations, from starts that learned potentials proposed, and r²SCAN+rVV10, optB88-vdW and RPBE are single points on those structures. optB88-vdW is close kin to rev-vdW-DF2, so their agreement shows little, and RPBE has no dispersion, so it binds large fragments too weakly. A star marks what is adsorbed. Each fragment is alone in its cell on a clean face, where a film that grows is crowded and rough. Energies are electronic, with no zero-point energy unless they say so. Against 9 binding energies of H, O and small molecules on Ru, Rh and Ir, derived from measurements, the mean absolute error was 0.33 eV (29% of the mean size) in rev-vdW-DF2, 0.49 (43%) in r²SCAN+rVV10, 0.33 (29%) in optB88-vdW and 0.29 (25%) in RPBE. In rev-vdW-DF2, all of them were too strong. RPBE's error is mostly that of NH₃ and two alkanes, which it binds too weakly or not at all. In rev-vdW-DF2, 7 differences between them of over 0.2 eV (0.61 on average) were 25% off, and 100% had the right sign. So rev-vdW-DF2 missed our pass mark (0.2 eV and 25%, with differences under 50% off and 85% right in sign). Trends between faces are barely tested. No measured case had a halogen, a precursor or a large ligand, or was on Mo or a compound."], "members": [{"member": "Co(0001)", "note": "CH2C(O)CHC(C)O* changes the cell's moment by -2.6 μB in rev-vdW-DF2, but by -0.3 in r²SCAN+rVV10, so their magnetic states may differ.", "rev-vdW-DF2": 0.25, "r²SCAN+rVV10": 0.81, "optB88-vdW": 0.25, "RPBE": 0.27}, {"member": "Rh(100)", "rev-vdW-DF2": -1.03, "r²SCAN+rVV10": -1.3, "optB88-vdW": -0.93, "RPBE": -0.67}, {"member": "Ru(0001)", "rev-vdW-DF2": -0.44, "r²SCAN+rVV10": -0.51, "optB88-vdW": -0.43, "RPBE": -0.49}, {"member": "Ru(10-11)", "rev-vdW-DF2": -0.92, "r²SCAN+rVV10": -1.03, "optB88-vdW": -0.86, "RPBE": -0.88}], "agreement": {"margin": 0.05, "all methods but RPBE": {"on_each_member's_sign": {"agree": 4, "disagree": 0}, "on_each_pair's_order": {"agree": 6, "disagree": 0}}, "all methods": {"on_each_member's_sign": {"agree": 4, "disagree": 0}, "on_each_pair's_order": {"agree": 5, "disagree": 1}}, "r²SCAN+rVV10 against rev-vdW-DF2": {"on_each_member's_sign": {"agree": 4, "disagree": 0}, "on_each_pair's_order": {"agree": 6, "disagree": 0}, "mean_difference": 0.0275, "mean_absolute_difference_as_percent_of_the_mean_size": 38.3, "mean_absolute_difference_in_changes_between_members_as_percent_of_their_mean_size": 58.6}, "optB88-vdW against rev-vdW-DF2": {"on_each_member's_sign": {"agree": 4, "disagree": 0}, "on_each_pair's_order": {"agree": 6, "disagree": 0}, "mean_difference": 0.0425, "mean_absolute_difference_as_percent_of_the_mean_size": 6.4, "mean_absolute_difference_in_changes_between_members_as_percent_of_their_mean_size": 8.1}, "RPBE against rev-vdW-DF2": {"on_each_member's_sign": {"agree": 4, "disagree": 0}, "on_each_pair's_order": {"agree": 5, "disagree": 1}, "mean_difference": 0.0925, "mean_absolute_difference_as_percent_of_the_mean_size": 17.8, "mean_absolute_difference_in_changes_between_members_as_percent_of_their_mean_size": 28.9}}}, {"quantity": "the barrier, as the rise from the reactants to the highest of them, the top and the products, in eV", "methods_and_checks": ["Plane-wave PAW DFT. rev-vdW-DF2 made the structures and vibrations, from starts that learned potentials proposed, and r²SCAN+rVV10, optB88-vdW and RPBE are single points on those structures. optB88-vdW is close kin to rev-vdW-DF2, so their agreement shows little, and RPBE has no dispersion, so it binds large fragments too weakly. A star marks what is adsorbed. Each fragment is alone in its cell on a clean face, where a film that grows is crowded and rough. Energies are electronic, with no zero-point energy unless they say so. Against 15 barriers of small molecules on Ru, Rh, Ir and NiAl, derived from measurements (three are those of functionals that match molecular beams, one of them RPBE), the mean absolute error was 0.41 eV (46% of the mean size) in rev-vdW-DF2, 0.50 (55%) in r²SCAN+rVV10, 0.35 (39%) in optB88-vdW and 0.16 (18%) in RPBE. On average rev-vdW-DF2 put the 7 from the gas 0.56 eV (77%) too low, the 5 splittings on the surface 0.29 eV (31%) too low and the 3 recombinations 0.28 eV (22%) too high. In rev-vdW-DF2, 29 differences between them of over 0.2 eV (0.87 on average) were 58% off, and 86% had the right sign. So rev-vdW-DF2 missed our pass mark (0.2 eV and 25%, with differences under 50% off and 85% right in sign). RPBE met it. Trends between faces are barely tested. No measured case had a halogen, a precursor or a large ligand, or was on Mo or a silicide."], "members": [{"member": "Co(0001)", "note": "CH2C(O)CHC(C)O* changes the cell's moment by -2.6 μB in rev-vdW-DF2, but by -0.3 in r²SCAN+rVV10, so their magnetic states may differ. The top changes the cell's moment by -3.7 μB in rev-vdW-DF2, but by -1.4 in r²SCAN+rVV10, so their magnetic states may differ.", "rev-vdW-DF2": 0.93, "r²SCAN+rVV10": 1.36, "optB88-vdW": 0.93, "RPBE": 0.91}, {"member": "Rh(100)", "rev-vdW-DF2": 0.89, "r²SCAN+rVV10": 0.89, "optB88-vdW": 0.95, "RPBE": 1.0}, {"member": "Ru(0001)", "rev-vdW-DF2": 0.82, "r²SCAN+rVV10": 0.94, "optB88-vdW": 0.81, "RPBE": 0.62}, {"member": "Ru(10-11)", "rev-vdW-DF2": 1.4, "r²SCAN+rVV10": 1.58, "optB88-vdW": 1.37, "RPBE": 0.99}], "agreement": {"margin": 0.05, "all methods but RPBE": {"on_each_member's_sign": {"agree": 4, "disagree": 0}, "on_each_pair's_order": {"agree": 4, "disagree": 0, "too_close_to_tell": 2}}, "all methods": {"on_each_member's_sign": {"agree": 4, "disagree": 0}, "on_each_pair's_order": {"agree": 3, "disagree": 1, "too_close_to_tell": 2}}, "r²SCAN+rVV10 against rev-vdW-DF2": {"on_each_member's_sign": {"agree": 4, "disagree": 0}, "on_each_pair's_order": {"agree": 4, "disagree": 0, "too_close_to_tell": 2}, "mean_difference": 0.183, "mean_absolute_difference_as_percent_of_the_mean_size": 18.1, "mean_absolute_difference_in_changes_between_members_as_percent_of_their_mean_size": 75.8}, "optB88-vdW against rev-vdW-DF2": {"on_each_member's_sign": {"agree": 4, "disagree": 0}, "on_each_pair's_order": {"agree": 5, "disagree": 0, "too_close_to_tell": 1}, "mean_difference": 0.005, "mean_absolute_difference_as_percent_of_the_mean_size": 2.5, "mean_absolute_difference_in_changes_between_members_as_percent_of_their_mean_size": 15.7}, "RPBE against rev-vdW-DF2": {"on_each_member's_sign": {"agree": 4, "disagree": 0}, "on_each_pair's_order": {"agree": 4, "disagree": 0, "too_close_to_tell": 2}, "mean_difference": -0.13, "mean_absolute_difference_as_percent_of_the_mean_size": 18.3, "mean_absolute_difference_in_changes_between_members_as_percent_of_their_mean_size": 97.8}}}]}